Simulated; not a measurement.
{"material": "YSe on AlN(0001)", "family": "contacts to nitride semiconductors", "design": {"semiconductor": "AlN", "face": "(0001)", "contact": "YSe"}, "name": "YSe on AlN(0001)", "semiconductor": "AlN", "semiconductor_face": "(0001)", "contact": "YSe", "contact_structure": "relaxed from COD 1538958", "contact_space_group": "Fm-3m", "spin": "none, so any magnetic order is left out", "terminating_element": null, "segregated_element": null, "method": "Periodic cells of alternating semiconductor and contact, each with two interfaces and its own orientation of the contact, which takes the strain. The learned potential PET-MAD chose each cell's endings and arrangement. Our DFT code then relaxed all but the semiconductor's middle in r²SCAN (PAW, 480 eV). A barrier joins r²SCAN's Fermi level to the bulk's HSE06 band edges through the electrostatic potential in that middle, with spin–orbit coupling in the valence edge. It is the named face's, and the interface energy is the mean of that face's and the opposite one's. The interface energy is against the bulk semiconductor and the strained contact, whose strain energy is the learned potential's, at the chemical potentials given, which are in the middle of any range that is left free, and against the pure element for any added atoms. That with no reservoir has each cell at the potentials that favour it least, of those that the two crystals allow. A relaxation has settled once its forces are under 0.12 eV/Å and the next step promises under 0.03 eV, or once they are under 0.35 eV/Å and two steps have gained under 0.03 eV.", "check_against_measurements": {"summary": "This method failed its comparison with measurements on such contacts. Against published electron barriers of 13 contacts on GaN and AlN, it was 1.16 eV off (root mean square), though studies of n-type and p-type layers differ by more than that among themselves. Within one study, the difference between two contacts was 1.00 eV off, which is worse than the 0.42 eV of predicting none. AlGaN₂, BN, most compounds and interface energies are unchecked. That comparison came before the search was made to favour stoichiometric faces, and a rerun of most of its cases was still worse than predicting none. The calculated gaps of GaN and AlN are 3.15 and 5.61 eV, against a measured 3.43 (Liu et al., MRS Proceedings) and 6.02 (Physical Review B 82, 075208, 2010). So these values are this method's, and aren't known to be a real contact's.", "properties": {}}, "notes": ["with one cell, the barrier is that of the arrangement found, and another search could give a different one", "on this polar face the barrier is rough, as the potential's slope in the semiconductor's middle is followed in a straight line to the face", "every interface is clean and at 0 K; the search lets the outer 3 to 4 Å of each crystal mix, which for a reactive metal can take up most or all of the contact, as that may be only 11 Å thick", "the search is short and can miss the lowest arrangement, and the barriers have no image lowering or band bending", "the k-mesh is shifted to leave out the zone's centre, so states at a band's very edge aren't sampled; a negative barrier means that the Fermi level lies in the band, and its size is rough", "VASP supplied the band edges' small steps from the k-mesh to the true extrema, and the spin–orbit shift", "in choosing the cells, any more or less N than a stoichiometric face has was priced at whichever end of the semiconductor's range of chemical potentials favours it least", "the search could add or remove outer atoms, so the element that meets the contact needn't be the one that usually ends this face"], "electron_barrier_eV": 0.18, "hole_barrier_eV": 5.43, "hse06_band_gap_eV": 5.61, "interface_energy_J_per_m2": 1.46, "interface_energy_with_no_reservoir_J_per_m2": 1.74, "values_are": "means over the cells", "cells_without_a_result": 0, "barrier_standard_error_eV": 0.27, "barrier_standard_error_is": "from the 0.27 eV by which such a contact's cells usually scatter", "chemical_potentials_against_the_elements_eV": {"Al": -1.63, "N": -1.63, "Y": -2.03, "Se": -2.03}, "cells": [{"contact_face": "(111)", "contact_strains_percent": [0.9, 0.9], "area_angstrom2": 58.5, "formula": "Al63N63Se16Y15", "electron_barrier_eV": 0.18, "hole_barrier_eV": 5.43, "interface_energy_J_per_m2": 1.46, "rough_electron_barrier_at_the_opposite_face_eV": 2.74, "k_mesh": [4, 4, 1], "largest_force_eV_per_angstrom": 0.086, "relaxation_settled": true, "thickest_mixed_layer_angstrom": 0.0, "contact_atoms": 31, "contact_atoms_over_3.6_angstrom_from_the_semiconductors": 24, "structure_from_the_learned_potential": {"lattice_angstrom": [[-1.553, 8.069, 0.0], [-6.212, -5.38, 0.0], [-0.003, 0.901, 36.235]], "species": ["Y", "Y", "Y", "Y", "Se", "Se", "Se", "Se", "Y", "Y", "Y", "N", "N", "N", "N", "N", "N", "N", "Al", "Al", "Al", "Al", "Al", "Al", "Al", "N", "N", "N", "N", "N", "N", "N", "Al", "Al", "Al", "Al", "Al", "Al", "Al", "N", "N", "N", "N", "N", "N", "N", "Al", "Al", "Al", "Al", "Al", "Al", "Al", "N", "N", "N", "N", "N", "N", "N", "Al", "Al", "Al", "Al", "Al", "Al", "Al", "N", "N", "N", "N", "N", "N", "N", "Al", "Al", "Al", "Al", "Al", "Al", "Al", "N", "N", "N", "N", "N", "N", "N", "Al", "Al", "Al", "Al", "Al", "Al", "Al", "N", "N", "N", "N", "N", "N", "N", "Al", "Al", "Al", "Al", "Al", "Al", "Al", "N", "N", "N", "N", "N", "N", "N", "Al", "Al", "Al", "Al", "Al", "Al", "Al", "N", "N", "N", "N", "N", "N", "N", "Al", "Al", "Al", "Al", "Al", "Al", "Al", "Se", "Se", "Se", "Se", "Y", "Y", "Y", "Y", "Se", "Se", "Se", "Se", "Y", "Y", "Y", "Y", "Se", "Se", "Se", "Se"], "cartesian_positions_angstrom": [[-4.668, 2.69, -15.689], [-1.602, 5.295, -15.608], [-0.685, 1.356, -15.606], [-3.941, -1.263, -15.601], [-2.98, 1.069, -13.994], [-6.917, 2.047, -13.996], [-4.1, 4.956, -13.992], [-6.216, -1.791, -13.693], [-2.658, 3.646, -11.985], [-4.928, -4.134, -11.982], [-4.828, 0.491, -11.979], [-4.661, 2.685, -10.634], [-3.04, 5.29, -10.366], [-6.172, -5.282, -10.365], [-3.215, -0.016, -10.366], [-1.591, 2.734, -10.244], [-4.68, -2.749, -10.245], [-6.155, 0.007, -10.244], [-1.554, -0.899, -9.899], [-4.613, 4.512, -9.673], [-3.101, 1.736, -9.672], [-6.265, 1.815, -9.672], [-4.644, -0.986, -9.572], [-6.295, -3.56, -9.571], [-1.487, 4.538, -9.569], [-1.552, -0.898, -7.898], [-4.648, 4.465, -7.804], [-3.126, 1.79, -7.803], [-6.203, 1.81, -7.803], [-4.652, -0.921, -7.726], [-6.235, -3.582, -7.726], [-1.537, 4.499, -7.724], [-3.084, -0.015, -7.188], [-3.106, 5.404, -7.188], [-0.023, -0.014, -7.188], [-4.659, 2.689, -7.157], [-4.657, -2.715, -7.142], [-1.575, 2.698, -7.141], [-6.192, 0.012, -7.141], [-4.655, -2.7, -5.268], [-6.206, 0.007, -5.268], [-3.095, -0.0, -5.297], [-4.659, 2.689, -5.282], [-0.005, -0.011, -5.296], [-1.563, 2.69, -5.268], [-3.112, 5.388, -5.296], [-6.217, -3.593, -4.676], [-1.556, 4.489, -4.677], [-4.652, -0.899, -4.676], [-6.215, 1.797, -4.669], [-1.553, -0.898, -4.671], [-3.109, 1.788, -4.669], [-4.654, 4.482, -4.669], [-6.212, -3.586, -2.781], [-1.553, 4.483, -2.781], [-4.659, -0.897, -2.781], [-6.212, 1.793, -2.781], [-1.553, -0.897, -2.781], [-3.106, 1.793, -2.781], [-4.659, 4.483, -2.781], [-4.659, -2.69, -2.193], [-6.212, 0.0, -2.193], [-3.106, 0.0, -2.193], [-4.659, 2.69, -2.193], [0.0, 0.0, -2.193], [-1.553, 2.69, -2.193], [-3.106, 5.38, -2.193], [-4.659, -2.69, -0.294], [-6.212, 0.0, -0.294], [-3.106, 0.0, -0.294], [-4.659, 2.69, -0.294], [0.0, 0.0, -0.294], [-1.553, 2.69, -0.294], [-3.106, 5.38, -0.294], [-6.212, -3.586, 0.294], [-1.553, 4.483, 0.294], [-4.659, -0.897, 0.294], [-6.212, 1.793, 0.294], [-1.553, -0.897, 0.294], [-3.106, 1.793, 0.294], [-4.659, 4.483, 0.294], [-6.212, -3.586, 2.193], [-1.553, 4.483, 2.193], [-4.659, -0.897, 2.193], [-6.212, 1.793, 2.193], [-1.553, -0.897, 2.193], [-3.106, 1.793, 2.193], [-4.659, 4.483, 2.193], [-4.659, -2.69, 2.781], [-6.212, 0.0, 2.781], [-3.106, 0.0, 2.781], [-4.659, 2.69, 2.781], [0.0, 0.0, 2.781], [-1.553, 2.69, 2.781], [-3.106, 5.38, 2.781], [-4.659, -2.69, 4.706], [-6.209, 0.002, 4.711], [-3.11, 0.005, 4.706], [-4.653, 2.691, 4.706], [-0.003, 0.001, 4.711], [-1.555, 2.684, 4.706], [-3.106, 5.376, 4.711], [-6.212, -3.582, 5.247], [-1.549, 4.475, 5.238], [-4.655, -0.898, 5.247], [-6.207, 1.802, 5.238], [-1.562, -0.896, 5.239], [-3.106, 1.794, 5.259], [-4.662, 4.482, 5.248], [-6.205, 1.82, 7.177], [-1.577, -0.904, 7.177], [-1.533, 4.466, 7.176], [-4.656, -0.9, 7.192], [-6.208, -3.582, 7.192], [-4.662, 4.485, 7.193], [-3.104, 1.794, 7.221], [-6.205, 0.022, 7.662], [-0.022, -0.004, 7.664], [-3.088, 5.364, 7.666], [-4.658, -2.689, 7.721], [-3.119, -0.002, 7.731], [-4.654, 2.705, 7.73], [-1.542, 2.681, 7.732], [-6.2, 0.084, 9.588], [-0.076, -0.031, 9.593], [-3.037, 5.33, 9.595], [-4.659, -2.687, 9.716], [-3.144, -0.019, 9.734], [-1.513, 2.669, 9.735], [-4.658, 2.738, 9.733], [-6.254, 1.867, 10.12], [-1.594, -0.968, 10.129], [-1.466, 4.486, 10.132], [-4.735, -0.883, 10.202], [-4.612, 4.548, 10.203], [-6.182, -3.656, 10.205], [-3.106, 1.796, 10.245], [-6.19, -0.942, 12.42], [-3.959, 5.831, 12.422], [-6.967, 3.211, 12.424], [-3.11, 1.799, 12.661], [-5.474, 1.349, 14.2], [-1.537, -0.019, 14.202], [-2.333, 4.075, 14.205], [-4.67, -2.682, 14.247], [-3.886, -0.428, 15.742], [-0.803, 2.243, 15.743], [-4.658, 3.59, 15.743], [-1.557, 6.291, 15.756], [-7.002, 3.155, 17.382], [-3.87, 5.84, 17.378], [-6.226, -0.889, 17.352], [-3.123, 1.788, 17.386], [-4.649, -2.634, 19.011], [-1.562, 0.011, 19.079], [-5.491, 1.341, 19.017], [-2.312, 4.004, 19.016]]}, "structure_relaxed_in_r2scan": {"lattice_angstrom": [[-1.553, 8.069, 0.0], [-6.212, -5.38, 0.0], [0.015, 0.94, 36.159]], "species": ["Y", "Y", "Y", "Y", "Se", "Se", "Se", "Se", "Y", "Y", "Y", "N", "N", "N", "N", "N", "N", "N", "Al", "Al", "Al", "Al", "Al", "Al", "Al", "N", "N", "N", "N", "N", "N", "N", "Al", "Al", "Al", "Al", "Al", "Al", "Al", "N", "N", "N", "N", "N", "N", "N", "Al", "Al", "Al", "Al", "Al", "Al", "Al", "N", "N", "N", "N", "N", "N", "N", "Al", "Al", "Al", "Al", "Al", "Al", "Al", "N", "N", "N", "N", "N", "N", "N", "Al", "Al", "Al", "Al", "Al", "Al", "Al", "N", "N", "N", "N", "N", "N", "N", "Al", "Al", "Al", "Al", "Al", "Al", "Al", "N", "N", "N", "N", "N", "N", "N", "Al", "Al", "Al", "Al", "Al", "Al", "Al", "N", "N", "N", "N", "N", "N", "N", "Al", "Al", "Al", "Al", "Al", "Al", "Al", "N", "N", "N", "N", "N", "N", "N", "Al", "Al", "Al", "Al", "Al", "Al", "Al", "Se", "Se", "Se", "Se", "Y", "Y", "Y", "Y", "Se", "Se", "Se", "Se", "Y", "Y", "Y", "Y", "Se", "Se", "Se", "Se"], "cartesian_positions_angstrom": [[-4.636, 2.684, -15.495], [-1.59, 5.278, -15.403], [-0.692, 1.367, -15.402], [-3.941, -1.27, -15.387], [-2.962, 1.029, -13.83], [-6.927, 2.057, -13.843], [-4.073, 4.988, -13.811], [-6.205, -1.791, -13.531], [-2.618, 3.461, -12.028], [-4.819, -4.019, -12.021], [-5.002, 0.524, -12.039], [-4.66, 2.694, -10.496], [-3.045, 5.297, -10.3], [-6.17, -5.286, -10.303], [-3.206, -0.012, -10.302], [-1.597, 2.726, -10.169], [-4.672, -2.75, -10.164], [-6.154, 0.02, -10.166], [-1.553, -0.898, -9.924], [-4.6, 4.5, -9.652], [-3.124, 1.732, -9.652], [-6.254, 1.835, -9.653], [-4.637, -0.971, -9.58], [-6.287, -3.569, -9.574], [-1.499, 4.539, -9.582], [-1.552, -0.896, -7.848], [-4.644, 4.463, -7.751], [-3.131, 1.79, -7.752], [-6.203, 1.817, -7.752], [-4.652, -0.919, -7.696], [-6.235, -3.582, -7.693], [-1.538, 4.499, -7.697], [-3.084, -0.017, -7.197], [-3.102, 5.407, -7.198], [-0.026, -0.011, -7.195], [-4.659, 2.69, -7.146], [-4.656, -2.713, -7.159], [-1.575, 2.7, -7.158], [-6.193, 0.013, -7.161], [-4.656, -2.698, -5.252], [-6.206, 0.007, -5.254], [-3.096, 0.0, -5.274], [-4.659, 2.69, -5.25], [-0.005, -0.009, -5.272], [-1.563, 2.692, -5.252], [-3.111, 5.388, -5.274], [-6.216, -3.592, -4.696], [-1.555, 4.49, -4.696], [-4.652, -0.897, -4.696], [-6.216, 1.796, -4.685], [-1.553, -0.897, -4.687], [-3.107, 1.788, -4.684], [-4.654, 4.485, -4.685], [-6.212, -3.586, -2.781], [-1.553, 4.483, -2.781], [-4.659, -0.897, -2.781], [-6.212, 1.793, -2.781], [-1.553, -0.897, -2.781], [-3.106, 1.793, -2.781], [-4.659, 4.483, -2.781], [-4.659, -2.69, -2.193], [-6.212, 0.0, -2.193], [-3.106, 0.0, -2.193], [-4.659, 2.69, -2.193], [0.0, 0.0, -2.193], [-1.553, 2.69, -2.193], [-3.106, 5.38, -2.193], [-4.659, -2.69, -0.294], [-6.212, 0.0, -0.294], [-3.106, 0.0, -0.294], [-4.659, 2.69, -0.294], [0.0, 0.0, -0.294], [-1.553, 2.69, -0.294], [-3.106, 5.38, -0.294], [-6.212, -3.586, 0.294], [-1.553, 4.483, 0.294], [-4.659, -0.897, 0.294], [-6.212, 1.793, 0.294], [-1.553, -0.897, 0.294], [-3.106, 1.793, 0.294], [-4.659, 4.483, 0.294], [-6.212, -3.586, 2.193], [-1.553, 4.483, 2.193], [-4.659, -0.897, 2.193], [-6.212, 1.793, 2.193], [-1.553, -0.897, 2.193], [-3.106, 1.793, 2.193], [-4.659, 4.483, 2.193], [-4.659, -2.69, 2.781], [-6.212, 0.0, 2.781], [-3.106, 0.0, 2.781], [-4.659, 2.69, 2.781], [0.0, 0.0, 2.781], [-1.553, 2.69, 2.781], [-3.106, 5.38, 2.781], [-4.66, -2.689, 4.691], [-6.21, 0.002, 4.692], [-3.11, 0.005, 4.691], [-4.654, 2.691, 4.691], [-0.003, 0.001, 4.692], [-1.555, 2.684, 4.691], [-3.106, 5.377, 4.692], [-6.213, -3.584, 5.265], [-1.548, 4.476, 5.254], [-4.658, -0.897, 5.265], [-6.208, 1.8, 5.256], [-1.562, -0.896, 5.254], [-3.106, 1.794, 5.278], [-4.662, 4.482, 5.263], [-6.208, 1.816, 7.161], [-1.577, -0.904, 7.158], [-1.536, 4.466, 7.158], [-4.664, -0.898, 7.178], [-6.211, -3.588, 7.178], [-4.66, 4.486, 7.175], [-3.106, 1.794, 7.21], [-6.213, 0.025, 7.718], [-0.024, -0.012, 7.714], [-3.085, 5.365, 7.712], [-4.66, -2.69, 7.757], [-3.12, -0.009, 7.773], [-4.661, 2.705, 7.773], [-1.54, 2.685, 7.776], [-6.212, 0.082, 9.607], [-0.078, -0.04, 9.603], [-3.036, 5.334, 9.596], [-4.659, -2.691, 9.686], [-3.149, -0.024, 9.715], [-1.512, 2.666, 9.72], [-4.659, 2.738, 9.715], [-6.25, 1.867, 10.233], [-1.602, -0.969, 10.228], [-1.476, 4.48, 10.249], [-4.742, -0.892, 10.265], [-4.612, 4.552, 10.259], [-6.176, -3.661, 10.261], [-3.107, 1.792, 10.276], [-6.104, -0.979, 12.408], [-3.988, 5.813, 12.393], [-6.953, 3.233, 12.402], [-3.104, 1.793, 12.636], [-5.491, 1.337, 14.198], [-1.475, -0.023, 14.183], [-2.31, 4.115, 14.177], [-4.651, -2.71, 14.302], [-3.848, -0.416, 15.785], [-0.823, 2.252, 15.775], [-4.598, 3.574, 15.775], [-1.545, 6.302, 15.812], [-6.963, 3.169, 17.361], [-3.829, 5.83, 17.403], [-6.226, -0.871, 17.339], [-3.108, 1.81, 17.447], [-4.621, -2.616, 19.045], [-1.529, 0.02, 19.103], [-5.48, 1.358, 19.069], [-2.274, 4.04, 19.061]]}}], "notes_on_the_results": {"notes": ["the search could add or remove atoms at the chemical potentials given, as if from a reservoir, and the interface energy includes what that gained; had the two crystals been their only source, with pure elements left over, the same cells would give 1.74 J/m², or less if those elements reacted in turn"]}, "run_times": ["structure search with the learned potential PET-MAD (157 atoms): 537 s on 16 vCPUs (Intel Xeon).", "r²SCAN relaxation in our DFT code (157 atoms): 268 s on 16 vCPUs (AMD EPYC).", "r²SCAN single point in our DFT code (157 atoms): 412 s on 16 vCPUs (AMD EPYC)."]}